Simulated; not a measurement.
{"formula": "CdZnSe2", "space_group": "Pmn2_1", "property": "point defect", "of": {"defect": "In on Cd's site"}, "method": {"name": "HSE06 supercell at one k-point, with the atoms held where r²SCAN+rVV10 left them after a search in PBEsol, and corrected for its size", "program": "VASP 6.6.1, with our DFT code for the band gap and the permittivities, and pydefect 0.10.1 for the correction", "known_error": "Twenty donors' levels were 0.13 eV from measured ones on average, but the eight deeper than 0.1 eV were 0.3 off and the worst 1.2."}, "notes": ["Charges from +1 to −1 were calculated, in a supercell of 48 atoms whose images lie 9.9 Å apart. There, at one mean-value k-point, away from Γ, VASP relaxed twelve defect structures with PBEsol, and then, with r²SCAN+rVV10, the best at each charge that the defect held. A relaxation stops, often at its first step in the second functional, once it is predicted to gain under 4 meV more in the first or 8 meV in the second, and that gain is counted. One that runs out of steps may have up to 50 meV left. The size correction (after Kumagai and Oba) uses a static permittivity of 9.4 to 9.8 by axis.", "Only the nearest neighbours are listed, so longer bonds may be left out.", "A shallow level's depth isn't the hybrid's own, since the model takes its mass and permittivity from the study in r²SCAN.", "The remaining notes are on the crystal's structure and ground state.", "The gap in r²SCAN+rVV10 is typically 20 to 30% too narrow, by our tests."], "structure": {"cell": {"a": 4.119, "b": 7.26, "c": 6.751}, "sites": [["Cd", "2a", 0, 0.0935, 0], ["Zn", "2a", 0, 0.4228, 0.4973], ["Se", "2a", 0, 0.1042, 0.6106], ["Se", "2a", 0, 0.4351, 0.1325]], "relaxed_in": "r²SCAN+rVV10", "starting_structure": "a calculated one from the Alexandria database"}, "values": {"host_band_gap_eV": 1.85, "stable_charges": [1, 0], "transition_levels": [{"charges": "+1/0", "above_valence_band_eV": 1.83, "below_conduction_band_eV": 0.02, "kind": "shallow donor"}]}, "ground_state": {"method": "r²SCAN+rVV10", "program": "our DFT code", "energy_above_hull_meV_per_atom": 17, "magnetic_order": "none"}, "notes_on_the_results": {"notes": ["VASP then ran HSE06 on two of the defect's structures and on the perfect cell, with the atoms held. Those are the states that were stable in r²SCAN or might become so, and the hybrid hasn't tested any other charge. The valence-band top is the perfect cell's highest level, moved by r²SCAN's step from its k-point to the true top, and the gap of 1.8 eV is HSE06's by our DFT code.", "As the Fermi level rises through the gap, the defect's charge goes from +1 to 0. (+1/0) is shallow: no deeper state of its electron was found, and a hydrogen-like model with a calculated band mass of 0.12 free-electron masses binds it by roughly 0.019 eV. No negative state was found to be stable in the gap.", "Counting from the valence-band top, the study from r²SCAN+rVV10's energies, in the same gap, has (+1/0) shallow, about 0.019 eV from the conduction-band bottom by a hydrogen-like model.", "At a charge of +1, it has 4 Se at 2.55 to 2.60 Å, where Cd had 4 Se at 2.63 Å.", "The remaining notes are on the crystal's structure and ground state.", "Another structure of this formula, one built by analogy in space group I-42d, lies 13 meV per atom below the crystal."]}, "run_times": {"this_property": ["Our DFT code, r²SCAN single point, 2 runs (8 atoms): 6 s (54 k-points) and 13 s (180 k-points) on 4 vCPUs (AMD EPYC).", "Our DFT code, r²SCAN single point with band energies, 3 runs (8 atoms): from 7 s (54 k-points, bands at 4 k-points) to 16 s (108 k-points, bands at 4 k-points) on 4 vCPUs (AMD EPYC), summing to 36 s.", "Our DFT code, HSE06 single point (8 atoms, 108 k-points): 83 s on 16 vCPUs (AMD EPYC).", "Our DFT code, r²SCAN DFPT Γ-point phonons, permittivity and Born charges with their ground state (8 atoms, 128 k-points, further k-points of its own for the field's response): 2.5 min on 16 vCPUs (AMD EPYC).", "pydefect, finite-size charge corrections, 18 runs: 2 to 3 s each on 4 vCPUs (AMD EPYC), summing to 40 s.", "Its runs, timed or not, include those on the perfect crystal, and the semilocal search for the defect's structures."]}}